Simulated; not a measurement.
{"formula": "C17H15BrO3", "space_group": "P-1", "property": "spin–orbit splittings at the band edges", "method": {"name": "r²SCAN with spin–orbit coupling", "program": "dft", "known_error": "In our tests on 11 semiconductors with no atom heavier than tellurium, r²SCAN's split-off energies were typically 5% under the measured ones (in Carrier and Wei, arXiv:cond-mat/0403409), while its gaps are usually too narrow, and its spin splittings have had only one test against measurement (Sakano et al., arXiv:1205.3005)."}, "notes": ["The bands, and so the gap, were made self-consistent with spin–orbit coupling, with no atom moved.", "The crystal has an inversion, which with time reversal keeps every level twofold, so no band's spins are split.", "Coordinates of k are in the reciprocal axes of the conventional cell."], "caution": "The crystal's structure or ground state is in some doubt; see the notes after the results.", "values": {"r²SCAN_gap_without_the_coupling_eV": 1.86, "r²SCAN_gap_with_the_coupling_eV": 1.86, "valence_top_at": "zone-boundary point k = (0.5, 0, 0)", "conduction_bottom_at": "zone-boundary point k = (0.5, 0.5, 0.5)", "valence_spin_splitting_meV": 0, "valence_spin_splitting_coefficient_α_eV_Å": 0, "conduction_spin_splitting_meV": 0, "conduction_spin_splitting_coefficient_α_eV_Å": 0}, "structure": {"cell": {"a": 7.678, "b": 9.597, "c": 9.907, "alpha": 73.7, "beta": 80.09, "gamma": 87.11}, "sites": [["C", "2i", 0.0232, 0.4324, 0.2157], ["C", "2i", 0.0229, 0.8538, 0.9107], ["C", "2i", 0.0511, 0.9351, 0.7679], ["C", "2i", 0.0971, 0.028, 0.2999], ["C", "2i", 0.145, 0.1902, 0.0164], ["C", "2i", 0.1597, 0.4951, 0.596], ["C", "2i", 0.1919, 0.2328, 0.6202], ["C", "2i", 0.1978, 0.6389, 0.5186], ["C", "2i", 0.2376, 0.3807, 0.5427], ["C", "2i", 0.2325, 0.9666, 0.6802], ["C", "2i", 0.2656, 0.0747, 0.2299], ["C", "2i", 0.289, 0.1555, 0.0878], ["C", "2i", 0.2826, 0.1135, 0.5997], ["C", "2i", 0.312, 0.6693, 0.3898], ["C", "2i", 0.3558, 0.4142, 0.4128], ["C", "2i", 0.3919, 0.5571, 0.3365], ["C", "2i", 0.4181, 0.5174, 0.8438], ["H", "2i", 0.079, 0.6333, 0.8006], ["H", "2i", 0.0777, 0.9639, 0.4105], ["H", "2i", 0.075, 0.2182, 0.702], ["H", "2i", 0.1103, 0.3628, 0.2827], ["H", "2i", 0.1, 0.4887, 0.1135], ["H", "2i", 0.1407, 0.727, 0.5597], ["H", "2i", 0.163, 0.2527, 0.9055], ["H", "2i", 0.342, 0.7805, 0.3285], ["H", "2i", 0.3274, 0.467, 0.9406], ["H", "2i", 0.3781, 0.0493, 0.2856], ["H", "2i", 0.3467, 0.5911, 0.7666], ["H", "2i", 0.4057, 0.1222, 0.5247], ["H", "2i", 0.4195, 0.1914, 0.0309], ["H", "2i", 0.4154, 0.3259, 0.373], ["H", "2i", 0.4825, 0.4198, 0.1315], ["O", "2i", 0.0531, 0.4559, 0.724], ["O", "2i", 0.3334, 0.8634, 0.6741], ["O", "2i", 0.5023, 0.5982, 0.2089], ["Br", "2i", 0.2144, 0.7988, 0.0139]], "relaxed_in": "r²SCAN+rVV10", "starting_structure": "a measured one from the Crystallography Open Database"}, "ground_state": {"method": "r²SCAN+rVV10", "program": "dft", "energy_above_hull_meV_per_atom": 243, "magnetic_order": "none"}, "notes_on_the_results": {"notes": ["Without the coupling, neither edge is a threefold level that lies clear of the other bands, so no split-off energy is given.", "The remaining notes are on the crystal's structure and ground state.", "In our tests on crystals of molecules, so narrow a gap in r²SCAN+rVV10 was typically 25 to 40% narrower than HSE06's, which may itself be too narrow."]}, "run_times": {"this_property": ["r²SCAN single point, 2 runs (72 atoms): 12 s (18 k-points) and 74 s (60 k-points) on 16 vCPUs (Intel Xeon).", "r²SCAN single point with band energies, 2 runs (72 atoms, 18 k-points): 29 s (bands at 37 k-points) and 48 s (bands at 82 k-points) on 16 vCPUs (Intel Xeon).", "r²SCAN+SOC single point with band energies (72 atoms, 18 k-points, with a search for the band edges over many further k-points): 60 s on 16 vCPUs (Intel Xeon).", "Together these used 59 vCPU-minutes."]}}